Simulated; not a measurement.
{"formula": "Rb3AlO3", "space_group": "C2/m", "property": "relaxed structure and formation energy", "method": {"name": "r²SCAN", "program": "dft", "known_error": "On oxides and halides in our tests, it missed measured formation enthalpies by 0.07 eV per atom and volumes by 1% on average. Its competing phases and elements may have used any of our builds. Put on one zero, their energies agreed within 0.13 meV per atom in nine of ten, but about one magnetic run in fifty ended in another state."}, "notes": ["A learned potential took the relaxation's first steps, and DFT finished it. No distortion of lower symmetry was looked for, except any that an order of spins or orbitals brings, so the crystal may be unstable against one.", "The hull is built from a list of measured and predicted phases of these elements, in the same method. Most of those were relaxed by a learned potential and then loosely by DFT, which in a few left the potential's cell as it was.", "A label such as Rb1 counts that element's sites, in the structure's order.", "The formation energy is relative to bcc Rb, fcc Al and O₂ molecules.", "The gap in r²SCAN is typically 20 to 30% too narrow, by our tests."], "caution": "Some of these results are doubtful; see the notes after them.", "structure": {"cell": {"a": 7.27, "b": 11.414, "c": 6.773, "beta": 104.38}, "sites": [["Rb", "4g", 0, 0.1974, 0], ["Rb", "4h", 0, 0.268, 0.5], ["Rb", "4i", 0.3701, 0, 0.1528], ["Al", "4i", 0.1566, 0, 0.6457], ["O", "4i", 0.0979, 0, 0.3662], ["O", "8j", 0.226, 0.3735, 0.2387]], "relaxed_in": "r²SCAN", "before_relaxation": {"source": "a calculated one from the Materials Project", "space_group": "C2/m", "cell": {"a": 7.26, "b": 11.417, "c": 6.79, "beta": 104.33}, "sites": [["Rb", "4g", 0, 0.1983, 0], ["Rb", "4h", 0, 0.2678, 0.5], ["Rb", "4i", 0.3697, 0, 0.1531], ["Al", "4i", 0.1561, 0, 0.6463], ["O", "4i", 0.099, 0, 0.3679], ["O", "8j", 0.2267, 0.3735, 0.238]]}}, "values": {"formation_energy_eV_per_atom": -2.108, "energy_above_hull_meV_per_atom": 0, "cohesive_energy_eV_per_atom": 4.16, "band_gap_eV": 3.42, "gap_is_direct": true, "least_direct_gap_eV": 3.42, "density_g_per_cm3": 4.04, "volume_Å3_per_atom": 19.44, "magnetic_order": "none", "dimensions_of_bonding": 3, "is_polar": false, "nearest_neighbours_Å": {"Al–O": 1.76, "Rb–O": 2.73}, "neighbours": {"Rb1": "6 O (2 at 2.83, 2 at 2.97 and 2 at 3.30 Å)", "Rb2": "6 O (2 at 2.82, 2 at 2.95 and 2 at 3.32 Å) and 2 Al at 3.33 Å [2 more O at 3.88 Å]", "Rb3": "5 O (1 at 2.73, 2 at 2.89 and 2 at 2.95 Å)", "Al": "4 O (2 at 1.76 and 2 at 1.83 Å) [AlO₄ tetrahedron, angles 89 to 115°]", "O1": "2 Al at 1.83 Å (91° apart) and 5 Rb (1 at 2.73, 2 at 3.30 and 2 at 3.32 Å)", "O2": "1 Al at 1.76 Å and 6 Rb at 2.82 to 2.97 Å"}, "shortest_distances_of_other_pairs_Å": {"Al–Al": 2.62, "Rb–Rb": 3.13}, "lowest_mixture_of_other_formulas": [{"formula": "RbAlO2", "space_group": "Pbca", "share_of_atoms": 0.571, "formation_energy_eV_per_atom": -2.786, "structure_is_from": "OQMD"}, {"formula": "Rb2O", "space_group": "Fm-3m", "share_of_atoms": 0.429, "formation_energy_eV_per_atom": -1.059, "structure_is_from": "the Materials Project"}], "energy_above_that_mixture_meV_per_atom": -62}, "notes_on_the_results": {"notes": ["Through its 4 O, Al shares an edge with 1 Al. That count leaves out Rb.", "Learned potentials relaxed some other structures of this formula and put them higher, and DFT didn't calculate them, so one may still be lower. The nearest is in space group P2_1/c, and is estimated to lie about 20 meV per atom higher.", "The relaxed crystal is itself among the listed phases, one from the Materials Project, and the Materials Project or the COD lists a sample in its space group.", "No moments survive from a start with parallel spins.", "The band gap is direct, at Γ."]}, "run_times": {"relaxation_and_ground_state": ["r²SCAN single point, 2 runs (14 atoms): 16 s (32 k-points, spin-polarised) and 17 s (150 k-points) on 4 vCPUs (AMD EPYC).", "r²SCAN relaxation (14 atoms, 32 k-points, 5 steps): 12 s on 4 vCPUs (AMD EPYC).", "r²SCAN single point with band energies (14 atoms, 32 k-points, bands at 64 k-points): 5 s on 16 vCPUs (AMD EPYC).", "r²SCAN single point with band energies (14 atoms, 32 k-points, bands at 5 k-points): 10 s on 4 vCPUs (AMD EPYC).", "Together these used 5.0 vCPU-minutes."]}}